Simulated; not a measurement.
{"material": "amorphous SiO₂/largely crystalline HfO₂ with an oxide layer of 50% B and 50% Ce", "family": "dipole layers between amorphous silica and largely crystalline hafnia", "design": {"dopant": "B", "codopant": "Ce", "share": 50}, "added_cations_1e14_per_cm2": {"B": 3.63, "Ce": 3.63}, "method": "Learned potentials made this structure. NEP89 quenched the two films, and PET-MAD relaxed them, and then, with every mass set to 25 u, melted the middle of the stack at 5000 K, held it at 3200 K for 4.5 ps, cooled it to 1400 K in 9 ps and then to 100 K, and relaxed it. r²SCAN at 500 eV (PAW, Γ point, dipole correction) then relaxed it for up to 12 steps, towards 0.12 eV/Å. Atoms tagged 0 stayed where the potentials put them, and those tagged 2 moved as one body. The undoped stacks' and crystalline oxides' values were calculated beforehand in the DFT code, with the same PAW files. A threshold shift is the vacuum step of a blank, which is the same stack with a layer of HfO₂, less this stack's.", "check_against_measurements": "This method missed its check: for six elements, differences between mean shifts were 0.32 V off, where 0.25 was allowed and predicting no change gives 0.44. That supports a large change's direction, and not its size. The other quantities are unchecked. No measured shift was compared for B. No measured shift was compared for Ce.", "limits": "There is no silicon channel, gate metal or fixed charge, and the layer was put at the interface by hand. The potentials have no explicit long-range electrostatics. PET-MAD's energies favour large dipoles more than r²SCAN's do, so it probably exaggerates differences between layers. The slab's free faces can set its gap. The melt's height is fixed by an assumed volume for each oxide, which the added thickness mostly repeats.", "note": "This is one small glass. Its step scatters from glass to glass by 0.6 to 1.2 V, depending on the layer, so only the mean of many is a prediction. A state's shares are as the DFT code divides it among the atoms, and another division would give other shares.", "zero_of_the_shifts": "The blank only adds HfO₂ to HfO₂, which should shift nothing, yet its vacuum step lies 0.26 ± 0.05 V from that of the stack with no layer, for an unknown cause. So the zero of these shifts is unsure by about that much, and those from the blank were mostly more negative than the measured ones.", "threshold_shift_of_all_cells_V": {"mean": -0.518, "standard_error": 0.064, "cells": 124, "mean_from_the_stack_with_no_layer": -0.257}, "left_out_of_the_mean_because": "the gap was under 0.2 eV", "r2SCAN": {"vacuum_step_hafnia_less_silica_eV": -2.387, "slab_gap_eV": 0.054, "highest_filled_state_shares": {"Si": 0.06, "O": 0.88, "Hf": 0.0, "B": 0.0, "Ce": 0.06}, "lowest_empty_state_shares": {"Si": 0.0, "O": 0.08, "Hf": 0.0, "B": 0.0, "Ce": 0.92}, "threshold_shift_V": 0.082, "largest_force_left_eV_per_angstrom": 0.087, "dopants": {"B": {"effective_coordination_number": 2.92, "oxygen_bond_angstrom": 1.37, "share_of_its_oxygens_on_Si": 0.0, "share_of_its_oxygens_on_Hf": 0.83}, "Ce": {"effective_coordination_number": 5.36, "oxygen_bond_angstrom": 2.276, "share_of_its_oxygens_on_Si": 0.32, "share_of_its_oxygens_on_Hf": 0.68}}, "Si_O_Si_bridges": 43, "oxygens_on_one_Si": 10, "O_O_bonds": 0}, "structure_from_the_learned_potentials": {"cell_angstrom": [10.5, 10.5, 29.0], "elements": "Si O Si Si Si O O Si O O Si O O O O O Si O Si O O O O Si O Si Si O O O O Si O O O Si Si Si O O O Si Si Si Si O Si O O O O O O Si O O Si O O O O O O O O O Si O O Si O O Hf Hf O O O O Hf O Hf O O O O O O O Hf O O O O Hf Hf O O O Hf Hf O O Hf Hf O O O Hf O O O O O O O Hf Hf O Hf O O O O O O O O Hf O Hf O Hf Hf O O Hf O Hf O Hf O Hf Hf O O O O B Ce O O O O O Ce O B B Ce O O Ce O O B O", "tags": "0001010000011000011101010110001101000011101101101010110000110100111010112122212111221112112122221221222122112211222122111122111212112112212211111111111111111111111111", "positions_angstrom": [[4.517, 4.554, 6.183], [3.075, 4.313, 6.876], [4.161, 9.939, 6.2], [6.489, 5.168, 12.736], [8.043, 7.101, 6.266], [4.203, 0.437, 10.217], [4.951, 3.144, 5.527], [3.866, 0.668, 8.681], [1.1, 3.578, 8.543], [8.564, 9.489, 8.632], [5.426, 1.963, 6.544], [8.693, 10.231, 11.064], [7.461, 4.656, 11.529], [9.339, 2.092, 8.271], [1.422, 2.11, 6.436], [8.844, 5.83, 5.669], [1.598, 0.598, 7.016], [4.858, 7.711, 17.773], [4.714, 10.039, 11.436], [7.27, 8.081, 10.476], [9.036, 8.365, 6.328], [3.215, 2.399, 13.145], [6.899, 2.22, 7.109], [8.694, 2.051, 14.162], [2.257, 0.732, 8.495], [4.035, 3.527, 12.23], [8.608, 8.914, 10.157], [7.51, 6.721, 7.763], [4.508, 1.939, 7.898], [8.569, 0.456, 6.374], [1.157, 4.933, 13.972], [0.017, 7.612, 12.108], [5.689, 4.797, 7.29], [7.54, 2.506, 15.169], [2.621, 10.382, 5.981], [6.006, 6.187, 8.062], [9.541, 4.578, 6.385], [8.461, 1.982, 6.89], [5.651, 6.254, 9.627], [4.582, 3.078, 10.857], [9.876, 8.041, 10.671], [9.264, 9.726, 7.164], [3.549, 0.962, 13.853], [2.043, 5.832, 12.892], [1.624, 3.633, 6.99], [4.725, 8.485, 10.97], [7.649, 0.626, 11.864], [5.227, 0.574, 5.729], [5.352, 4.055, 13.248], [0.638, 4.596, 6.126], [10.079, 1.755, 14.926], [5.017, 7.252, 7.341], [7.653, 2.09, 11.186], [5.869, 7.346, 10.806], [9.304, 4.631, 8.018], [4.519, 5.859, 5.192], [5.155, 7.275, 5.715], [0.322, 10.137, 7.209], [9.483, 6.796, 13.094], [5.837, 6.537, 12.205], [6.736, 7.377, 5.331], [7.345, 2.882, 20.021], [4.384, 8.617, 5.294], [4.37, 9.854, 7.84], [7.07, 4.758, 16.444], [9.695, 3.61, 10.475], [8.483, 3.42, 11.533], [8.979, 3.137, 5.868], [3.126, 4.878, 12.228], [10.008, 3.449, 8.903], [3.796, 10.279, 12.753], [9.056, 3.28, 13.087], [3.703, 2.973, 22.288], [1.961, 6.537, 19.692], [8.946, 1.562, 21.802], [3.705, 1.601, 23.762], [1.956, 4.091, 21.986], [3.667, 0.223, 19.878], [0.204, 2.976, 22.283], [0.21, 2.738, 20.18], [5.429, 1.276, 19.512], [1.907, 2.669, 18.188], [5.451, 1.562, 21.802], [3.701, 6.86, 23.733], [1.896, 0.043, 18.016], [0.182, 5.533, 19.765], [7.291, 0.371, 19.541], [1.958, 9.348, 21.974], [5.433, 6.559, 19.633], [5.139, 2.451, 17.92], [7.203, 4.421, 23.806], [0.18, 0.148, 19.908], [3.7, 4.418, 23.808], [0.206, 8.231, 22.254], [5.451, 5.569, 23.372], [8.952, 4.088, 21.991], [2.618, 6.981, 13.916], [3.709, 9.657, 23.792], [8.956, 0.306, 23.38], [1.634, 8.58, 14.774], [5.451, 4.089, 21.996], [0.205, 4.421, 23.801], [7.206, 8.227, 22.258], [2.023, 5.402, 15.817], [0.202, 6.861, 23.726], [5.449, 6.816, 21.78], [3.681, 2.727, 20.097], [8.828, 6.544, 19.664], [5.46, 9.345, 21.977], [1.955, 6.82, 21.776], [7.103, 6.576, 18.06], [2.297, 0.336, 14.746], [7.2, 1.603, 23.763], [0.207, 9.658, 23.792], [0.205, 1.602, 23.753], [9.086, 1.346, 19.529], [3.707, 8.228, 22.256], [7.2, 6.861, 23.734], [3.674, 3.911, 18.361], [0.23, 7.973, 20.205], [8.67, 4.52, 18.841], [0.718, 7.033, 15.706], [8.947, 6.817, 21.776], [7.21, 9.658, 23.797], [7.134, 7.955, 20.093], [3.699, 5.434, 19.851], [9.159, 10.316, 17.78], [1.955, 5.569, 23.364], [1.978, 5.208, 18.005], [7.2, 2.975, 22.289], [0.188, 4.358, 16.356], [0.283, 9.109, 18.536], [8.953, 5.569, 23.367], [3.803, 8.006, 20.083], [3.834, 6.285, 16.168], [5.458, 0.307, 23.381], [1.959, 1.564, 21.8], [0.195, 3.991, 18.381], [8.956, 9.346, 21.975], [1.959, 0.307, 23.378], [5.34, 10.254, 18.056], [1.938, 1.35, 19.736], [3.572, 9.29, 18.403], [9.81, 2.208, 17.861], [7.074, 5.277, 20.284], [6.202, 10.468, 11.87], [3.398, 8.663, 16.212], [4.04, 7.51, 16.608], [5.572, 3.132, 15.626], [8.166, 9.245, 15.966], [3.337, 3.725, 16.206], [1.172, 6.527, 11.725], [8.219, 0.746, 13.365], [9.253, 7.812, 18.176], [9.352, 5.545, 14.742], [5.416, 5.047, 18.123], [9.298, 9.76, 16.438], [7.642, 4.181, 19.683], [7.175, 9.027, 17.967], [7.377, 5.408, 14.053], [4.801, 1.315, 14.836], [1.077, 1.539, 16.254], [0.136, 9.662, 16.1], [1.928, 7.954, 18.276], [6.576, 5.447, 17.447], [0.65, 8.772, 13.067]]}, "structure_after_r2SCAN": {"cell_angstrom": [10.5, 10.5, 29.0], "elements": "Si O Si Si Si O O Si O O Si O O O O O Si O Si O O O O Si O Si Si O O O O Si O O O Si Si Si O O O Si Si Si Si O Si O O O O O O Si O O Si O O O O O O O O O Si O O Si O O Hf Hf O O O O Hf O Hf O O O O O O O Hf O O O O Hf Hf O O O Hf Hf O O Hf Hf O O O Hf O O O O O O O Hf Hf O Hf O O O O O O O O Hf O Hf O Hf Hf O O Hf O Hf O Hf O Hf Hf O O O O B Ce O O O O O Ce O B B Ce O O Ce O O B O", "tags": "0001010000011000011101010110001101000011101101101010110000110100111010112122212111221112112122221221222122112211222122111122111212112112212211111111111111111111111111", "positions_angstrom": [[4.517, 4.554, 6.183], [3.075, 4.313, 6.876], [4.161, 9.939, 6.2], [6.648, 5.31, 12.718], [8.043, 7.101, 6.266], [4.191, 0.489, 10.228], [4.951, 3.144, 5.527], [3.866, 0.668, 8.681], [1.1, 3.578, 8.543], [8.564, 9.489, 8.632], [5.426, 1.963, 6.544], [8.766, 10.273, 11.069], [7.574, 4.762, 11.5], [9.339, 2.092, 8.271], [1.422, 2.11, 6.436], [8.844, 5.83, 5.669], [1.598, 0.598, 7.016], [5.052, 8.037, 17.639], [4.782, 10.105, 11.415], [7.397, 8.08, 10.526], [9.036, 8.365, 6.328], [3.425, 2.52, 13.142], [6.899, 2.22, 7.109], [8.782, 2.124, 14.132], [2.257, 0.732, 8.495], [4.249, 3.626, 12.213], [8.694, 8.956, 10.153], [7.51, 6.721, 7.763], [4.508, 1.939, 7.898], [8.569, 0.456, 6.374], [1.322, 5.062, 13.827], [0.249, 7.752, 11.987], [5.689, 4.797, 7.29], [7.706, 2.605, 15.204], [2.621, 10.382, 5.981], [6.006, 6.187, 8.062], [9.541, 4.578, 6.385], [8.461, 1.982, 6.89], [5.69, 6.302, 9.638], [4.849, 3.119, 10.888], [10.046, 8.16, 10.585], [9.264, 9.726, 7.164], [3.728, 1.074, 13.846], [2.252, 5.958, 12.779], [1.624, 3.633, 6.99], [4.816, 8.556, 10.945], [7.717, 0.699, 11.823], [5.227, 0.574, 5.729], [5.543, 4.18, 13.254], [0.638, 4.596, 6.126], [10.198, 1.812, 14.831], [5.017, 7.252, 7.341], [7.723, 2.164, 11.159], [5.953, 7.409, 10.787], [9.304, 4.631, 8.018], [4.519, 5.859, 5.192], [5.155, 7.275, 5.715], [0.322, 10.137, 7.209], [9.735, 6.908, 12.964], [5.916, 6.635, 12.209], [6.736, 7.377, 5.331], [7.536, 3.208, 19.874], [4.384, 8.617, 5.294], [4.37, 9.854, 7.84], [7.204, 4.944, 16.355], [9.773, 3.648, 10.481], [8.547, 3.488, 11.508], [8.979, 3.137, 5.868], [3.347, 4.984, 12.17], [10.008, 3.449, 8.903], [3.92, 10.352, 12.779], [9.117, 3.365, 13.066], [3.876, 3.308, 22.138], [2.138, 6.878, 19.542], [9.119, 1.897, 21.653], [3.878, 1.936, 23.613], [2.129, 4.426, 21.836], [3.831, 0.532, 19.74], [0.377, 3.311, 22.134], [0.382, 3.073, 20.034], [5.602, 1.573, 19.391], [2.094, 2.998, 18.086], [5.625, 1.897, 21.652], [3.874, 7.195, 23.584], [2.067, 0.378, 17.865], [0.363, 5.872, 19.62], [7.478, 0.68, 19.37], [2.131, 9.682, 21.824], [5.616, 6.884, 19.491], [5.302, 2.763, 17.822], [7.377, 4.756, 23.657], [0.343, 0.477, 19.762], [3.873, 4.753, 23.659], [0.38, 8.566, 22.105], [5.625, 5.904, 23.222], [9.125, 4.423, 21.842], [2.785, 7.061, 13.888], [3.882, 9.992, 23.643], [9.13, 0.641, 23.23], [1.783, 8.777, 14.698], [5.624, 4.424, 21.847], [0.379, 4.756, 23.651], [7.379, 8.562, 22.109], [2.256, 5.633, 15.661], [0.376, 7.196, 23.576], [5.622, 7.151, 21.63], [3.86, 3.046, 19.97], [9.004, 6.865, 19.519], [5.634, 9.68, 21.827], [2.129, 7.155, 21.626], [7.289, 6.858, 17.875], [2.42, 0.543, 14.708], [7.374, 1.938, 23.614], [0.381, 9.993, 23.643], [0.379, 1.937, 23.604], [9.251, 1.673, 19.385], [3.881, 8.563, 22.106], [7.374, 7.196, 23.585], [3.848, 4.239, 18.264], [0.408, 8.306, 20.052], [8.868, 4.837, 18.695], [0.848, 7.19, 15.567], [9.121, 7.152, 21.627], [7.383, 9.992, 23.648], [7.293, 8.285, 19.924], [3.866, 5.764, 19.728], [9.349, 10.638, 17.591], [2.128, 5.904, 23.215], [2.154, 5.53, 17.867], [7.374, 3.309, 22.14], [0.466, 4.486, 16.2], [0.452, 9.44, 18.385], [9.126, 5.903, 23.217], [3.972, 8.334, 19.926], [4.039, 6.522, 16.115], [5.632, 0.641, 23.231], [2.132, 1.899, 21.651], [0.393, 4.306, 18.268], [9.129, 9.681, 21.825], [2.132, 0.642, 23.229], [5.512, 10.576, 17.921], [2.107, 1.66, 19.602], [3.747, 9.613, 18.249], [10.016, 2.512, 17.729], [7.266, 5.601, 20.138], [6.268, 10.556, 11.804], [3.565, 8.894, 16.05], [4.235, 7.771, 16.489], [5.726, 3.283, 15.571], [8.353, 9.542, 15.805], [3.497, 3.953, 16.082], [1.437, 6.7, 11.607], [8.24, 0.845, 13.341], [9.411, 8.147, 18.043], [9.599, 5.648, 14.586], [5.59, 5.351, 18.029], [9.497, 10.024, 16.292], [7.838, 4.506, 19.537], [7.352, 9.336, 17.784], [7.589, 5.614, 13.98], [4.966, 1.393, 14.846], [1.262, 1.891, 16.134], [0.332, 9.818, 16.002], [2.095, 8.285, 18.119], [6.739, 5.71, 17.317], [0.871, 8.911, 12.955]]}, "run_times": ["melt and quench of 2 cells with the learned potential PET-MAD, 64 runs (166 atoms): 3,548 to 6,232 s each on 4 vCPUs (AMD EPYC, Intel Xeon).", "r²SCAN relaxation, 127 runs (166 atoms): 503 to 9,206 s each on 16 vCPUs (AMD EPYC, Intel Xeon).", "HSE06 single point, 4 runs (166 atoms): 653 to 1,732 s each on 16 vCPUs (AMD EPYC, Intel Xeon)."]}